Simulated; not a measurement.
{"formula": "EuGa2As2O7", "space_group": "R32", "property": "phonon spectrum", "method": {"name": "harmonic phonons by finite displacements in r²SCAN", "program": "The DFT code for the forces and phonopy 4.13 for the dynamical matrices, with our own scripts for the force constants, their interpolation and the sums", "known_error": "In our tests of r²SCAN on magnetic insulators, mostly with a U, the highest optical frequency at Γ, without any longitudinal shift, was typically 1% from the measured one and at worst 35% (17 crystals), and the entropy, which lacks the spins' part, up to 22% too low (4). Those tests had phonopy's usual interpolation, and not this one, which hasn't been tested against measurement. It's least sure for the softest sound waves, which it can make too stiff or too soft, and so for the displacements, above all in layers, chains or molecules."}, "notes": ["The force constants are from frozen waves at 4 distinct wavevectors, on a superlattice that is at least 10 Å across. One further wave was calculated apart, and the interpolation doesn't use it.", "The LO–TO splitting is from Born charges and ε∞ found by perturbation theory with PBEsol+U, on the crystal as relaxed in PBEsol+U, with a U of 8.8 eV on Eu, so the longitudinal modes and the highest frequency are less sure than the rest.", "The optical frequencies at Γ are without the shift of the longitudinal modes.", "The sums over the modes are given whether or not the crystal survives to each temperature, and leave out anharmonicity, thermal expansion and the spins' part.", "An instability between the calculated wavevectors could be missed, as could a weak one to a uniform strain.", "The Debye temperature is that of a Debye spectrum with the same mean frequency, and can lie far from the usual one, which rests on the sound waves.", "Wavevectors q are in the reciprocal axes of the conventional cell.", "The remaining notes are on the crystal's structure and ground state.", "r²SCAN can make the volume of a compound of divalent Eu 5% too small.", "r²SCAN puts europium's filled 4f states too high, so the real gap may be much wider than r²SCAN's.", "r²SCAN can choose the wrong magnetic order, or give one to a crystal that really has none."], "caution": "The crystal's structure or ground state is in some doubt; see the notes after the results.", "values": {"has_imaginary_modes": false, "highest_frequency_cm-1": 981, "optical_frequencies_at_gamma_cm-1": [46, 46, 73, 73, 101, 101, 125, 141, 154, 189, 189, 210, 210, 255, 269, 281, 281, 289, 289, 310, 532, 532, 547, 547, 552, 615, 622, 622, 623, 623, 755, 762, 954], "highest_longitudinal_frequency_at_gamma_cm-1": 981, "frequencies_at_zone_boundary_cm-1": {"q = (0, 0, 3/2)": [24, 24, 44, 44, 73, 73, 83, 91, 100, 100, 154, 162, 188, 188, 209, 209, 256, 269, 282, 282, 288, 288, 313, 532, 532, 547, 547, 609, 611, 622, 622, 623, 623, 756, 763, 981], "q = (1/2, 0, 1/2)": [39, 51, 63, 75, 82, 84, 94, 98, 121, 130, 166, 171, 197, 198, 218, 226, 230, 246, 263, 269, 280, 304, 324, 534, 541, 547, 569, 579, 592, 615, 619, 690, 720, 743, 753, 947], "q = (0, 1/2, 1)": [39, 57, 66, 68, 76, 83, 92, 106, 122, 128, 167, 169, 190, 201, 220, 224, 234, 248, 267, 269, 284, 292, 328, 534, 544, 547, 569, 575, 593, 615, 619, 691, 717, 748, 748, 948]}, "dispersion_cm-1": {"(ζ, 0, 0)": {"ζ = 0": [0, 0, 0, 46, 49, 73, 79, 101, 115, 125, 141, 154, 189, 191, 210, 216, 255, 269, 281, 283, 289, 310, 317, 532, 535, 547, 552, 566, 615, 622, 622, 623, 727, 755, 762, 954], "ζ = 3/4*": [42, 42, 61, 69, 78, 87, 92, 99, 108, 110, 141, 153, 197, 205, 209, 218, 252, 263, 265, 272, 290, 303, 320, 536, 540, 544, 563, 574, 598, 618, 621, 663, 692, 752, 759, 959], "ζ = 3/2": [39, 57, 66, 68, 76, 83, 92, 106, 122, 128, 167, 169, 190, 201, 220, 224, 234, 248, 267, 269, 284, 292, 328, 534, 544, 547, 569, 575, 593, 615, 619, 691, 717, 748, 748, 948]}, "(ζ, ζ, 0)": {"ζ = 0": [0, 0, 0, 46, 49, 73, 79, 101, 115, 125, 141, 154, 189, 191, 210, 216, 255, 269, 281, 283, 289, 310, 317, 532, 535, 547, 552, 566, 615, 622, 622, 623, 727, 755, 762, 954], "ζ = 1/3*": [48, 65, 66, 76, 84, 93, 112, 112, 120, 124, 161, 161, 190, 190, 220, 221, 229, 245, 270, 284, 286, 287, 324, 529, 539, 552, 577, 577, 588, 615, 628, 697, 722, 742, 742, 946], "ζ = 1/2": [39, 57, 66, 68, 76, 83, 92, 106, 122, 128, 167, 169, 190, 201, 220, 224, 234, 248, 267, 269, 284, 292, 328, 534, 544, 547, 569, 575, 593, 615, 619, 691, 717, 748, 748, 948]}, "(0, 0, ζ)": {"ζ = 0": [0, 0, 0, 46, 46, 73, 73, 101, 101, 141, 143, 162, 189, 189, 210, 210, 255, 269, 281, 281, 289, 289, 310, 532, 532, 547, 547, 612, 615, 622, 622, 623, 623, 758, 762, 981], "ζ = 3/4*": [14, 17, 43, 45, 51, 63, 80, 99, 102, 121, 152, 162, 182, 198, 203, 212, 255, 269, 281, 283, 288, 289, 312, 532, 532, 547, 548, 611, 613, 622, 622, 623, 623, 757, 763, 981], "ζ = 3/2": [24, 24, 44, 44, 73, 73, 83, 91, 100, 100, 154, 162, 188, 188, 209, 209, 256, 269, 282, 282, 288, 288, 313, 532, 532, 547, 547, 609, 611, 622, 622, 623, 623, 756, 763, 981]}}, "density_of_states": {"bin_width_cm-1": 50, "percent_of_modes": [4, 16, 9, 8, 10, 13, 4, 0, 0, 0, 8, 8, 7, 3, 5, 3, 0, 0, 1, 1]}, "mean_frequency_cm-1": 343, "mean_frequency_by_element_cm-1": {"Eu": 91, "Ga": 254, "As": 234, "O": 435}, "debye_temperature_of_the_mean_frequency_K": 658, "widest_gap_cm-1": 201, "branch_groups": [{"branches": 12, "range_cm-1": [0, 171], "kinetic_energy_percent": {"O": 33, "As": 28, "Eu": 24, "Ga": 16}}, {"branches": 11, "range_cm-1": [182, 328], "kinetic_energy_percent": {"O": 54, "Ga": 30, "As": 15}}, {"branches": 10, "range_cm-1": [529, 727], "kinetic_energy_percent": {"O": 84}}, {"branches": 2, "range_cm-1": [741, 763], "kinetic_energy_percent": {"O": 92}}, {"branches": 1, "range_cm-1": [946, 981], "kinetic_energy_percent": {"O": 93}}], "zero_point_energy_meV_per_atom": 63.8, "vibrational_free_energy_meV_per_atom": {"50 K": 63, "100 K": 60, "200 K": 47, "298 K": 26, "600 K": -75, "1000 K": -264}, "vibrational_entropy_J_per_K_mol_atoms": {"50 K": 3.0, "100 K": 8.2, "200 K": 17.1, "298 K": 24.1, "600 K": 39.1, "1000 K": 51.2}, "isochoric_heat_capacity_J_per_K_mol_atoms": {"50 K": 5.1, "100 K": 10.1, "200 K": 15.8, "298 K": 19.2, "600 K": 23.0, "1000 K": 24.2}, "isochoric_specific_heat_at_298_K_J_per_g_K": 0.416, "mean_on_site_force_constant_N_per_m": {"Eu": 93, "Ga": 388, "As": 401, "O": 240}, "rms_displacement_along_one_axis_at_298_K_Å": {"Eu": 0.102, "Ga": 0.096, "As": 0.099, "O": 0.143}, "rms_displacement_along_one_axis_at_0_K_Å": {"Eu": 0.038, "Ga": 0.04, "As": 0.041, "O": 0.068}, "rms_displacement_by_axis_at_298_K_Å": {"Eu": {"c": 0.101, "perpendicular to c": 0.102}, "Ga": {"c": 0.107, "perpendicular to c": 0.091}, "As": {"c": 0.105, "perpendicular to c": 0.096}, "O": {"c": 0.139, "perpendicular to c": 0.145}}}, "structure": {"cell": {"a": 5.255, "c": 24.206}, "sites": [["Eu", "3a", 0, 0, 0], ["Ga", "6c", 0, 0, 0.4271], ["As", "6c", 0, 0, 0.231], ["O", "3b", 0, 0, 0.5], ["O", "18f", 0.0212, 0.3989, 0.9356]], "relaxed_in": "r²SCAN", "starting_structure": "a calculated one from the Alexandria database"}, "ground_state": {"method": "r²SCAN", "program": "dft", "energy_above_hull_meV_per_atom": 48, "magnetic_order": "ferromagnetic", "kind_of_order_is_decided_in_this_method": false}, "notes_on_the_results": {"notes": ["For the interpolation, each force constant, apart from the dipoles' part, which is summed by Ewald's method, is shared among its pair's periodic images, with weights that fall as the seventh power of their distance, and the shares are then adjusted to meet Born and Huang's conditions of rotational invariance and zero stress. That leaves the modes at the superlattice's own wavevectors as they were calculated.", "Calculated apart, the lowest mode is 16 cm⁻¹ at q = (1/8, 0, 1/8), where the interpolation gives 15.", "The zone's boundary is listed only where a wave doubles the cell. The softest mode there has 33% of its kinetic energy on As, 28% on Eu, 20% on Ga and 19% on O, and moves the atoms mostly perpendicular to c.", "The forces are those of its calculated ferromagnetic order at 0 K.", "The dispersion's lines are in the reciprocal axes of the conventional cell, and run from Γ up to the wave that doubles the primitive cell. A point with * is interpolated, which is least sure for the lowest branches, and can make a real mode imaginary, or an imaginary one real. At ζ = 0 the longitudinal modes have their shift for that direction.", "The remaining notes are on the crystal's structure and ground state.", "The magnetic order is undecided, since the lowest states are too close to rank with confidence."]}, "run_times": {"this_property": ["r²SCAN single point (12 atoms, 256 k-points, spin-polarised): 99 s on 4 vCPUs (Intel Xeon).", "r²SCAN single point, 66 runs (spin-polarised): from 17 s (12 atoms, 256 k-points) to 16 min (96 atoms, 40 k-points) on 16 vCPUs, summing to 2.2 h.", "r²SCAN single point, 11 runs (96 atoms, 40 k-points, spin-polarised): 5.8 to 14 min each on 32 vCPUs (Intel Xeon), summing to 88 min.", "PBEsol+U single point, 2 runs (12 atoms, spin-polarised): 13 s (49 k-points) and 30 s (196 k-points) on 4 vCPUs (Intel Xeon).", "PBEsol+U relaxation (12 atoms, 49 k-points, spin-polarised, 6 steps): 25 s on 4 vCPUs (Intel Xeon).", "PBEsol+U single point with band energies, 3 runs (12 atoms, 196 k-points, spin-polarised): from 43 s (bands at 26 k-points) to 48 s (bands at 30 k-points) on 4 vCPUs (Intel Xeon), summing to 2.3 min.", "PBEsol+U DFPT permittivity and Born charges with their ground state (12 atoms, 49 k-points, further k-points of its own for the field's response, spin-polarised): 11 s on 16 vCPUs (AMD EPYC).", "phonopy, phonon spectrum and thermal properties from given force constants (12 atoms): 4 s on 4 vCPUs (AMD EPYC).", "phonopy, phonon spectrum and thermal properties from given force constants (12 atoms): 25 s on 1 vCPU (Intel Xeon).", "phonopy, phonon density of states from given force constants (12 atoms): 10 s on 1 vCPU (Intel Xeon).", "phonopy, phonon dispersion from given force constants (12 atoms): 1 s on 1 vCPU (Intel Xeon).", "Together these used 83 vCPU-hours."]}}